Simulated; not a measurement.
{"material": "amorphous SiO₂/largely crystalline HfO₂ with an oxide layer of 75% Rb and 25% Ge", "family": "dipole layers between amorphous silica and largely crystalline hafnia", "design": {"dopant": "Rb", "codopant": "Ge", "share": 25}, "added_cations_1e14_per_cm2": {"Ge": 1.81, "Rb": 5.44}, "method": "Learned potentials made this structure. NEP89 quenched the two films, and PET-MAD relaxed them, and then, with every mass set to 25 u, melted the middle of the stack at 5000 K, held it at 3200 K for 4.5 ps, cooled it to 1400 K in 9 ps and then to 100 K, and relaxed it. r²SCAN at 500 eV (PAW, Γ point, dipole correction) then relaxed it for up to 12 steps, towards 0.12 eV/Å. Atoms tagged 0 stayed where the potentials put them, and those tagged 2 moved as one body. The undoped stacks' and crystalline oxides' values were calculated beforehand in the DFT code, with the same PAW files. A threshold shift is the vacuum step of a blank, which is the same stack with a layer of HfO₂, less this stack's.", "check_against_measurements": "This method missed its check: for six elements, differences between mean shifts were 0.32 V off, where 0.25 was allowed and predicting no change gives 0.44. That supports a large change's direction, and not its size. The other quantities are unchecked. No measured shift was compared for Ge. No measured shift was compared for Rb.", "limits": "There is no silicon channel, gate metal or fixed charge, and the layer was put at the interface by hand. The potentials have no explicit long-range electrostatics. PET-MAD's energies favour large dipoles more than r²SCAN's do, so it probably exaggerates differences between layers. The slab's free faces can set its gap. The melt's height is fixed by an assumed volume for each oxide, which the added thickness mostly repeats.", "note": "This is one small glass. Its step scatters from glass to glass by 0.6 to 1.2 V, depending on the layer, so only the mean of many is a prediction. A state's shares are as the DFT code divides it among the atoms, and another division would give other shares.", "zero_of_the_shifts": "The blank only adds HfO₂ to HfO₂, which should shift nothing, yet its vacuum step lies 0.26 ± 0.05 V from that of the stack with no layer, for an unknown cause. So the zero of these shifts is unsure by about that much, and those from the blank were mostly more negative than the measured ones.", "threshold_shift_of_all_cells_V": {"mean": -1.638, "standard_error": 0.102, "cells": 123, "mean_from_the_stack_with_no_layer": -1.373}, "r2SCAN": {"vacuum_step_hafnia_less_silica_eV": -0.205, "slab_gap_eV": 3.846, "highest_filled_state_shares": {"Si": 0.06, "O": 0.92, "Hf": 0.0, "Ge": 0.0, "Rb": 0.01}, "lowest_empty_state_shares": {"Si": 0.05, "O": 0.58, "Hf": 0.11, "Ge": 0.07, "Rb": 0.19}, "threshold_shift_V": -1.191, "largest_force_left_eV_per_angstrom": 0.084, "dopants": {"Ge": {"effective_coordination_number": 3.97, "oxygen_bond_angstrom": 1.749, "share_of_its_oxygens_on_Si": 0.25, "share_of_its_oxygens_on_Hf": 0.75}, "Rb": {"effective_coordination_number": 5.01, "oxygen_bond_angstrom": 2.874, "share_of_its_oxygens_on_Si": 0.56, "share_of_its_oxygens_on_Hf": 0.52}}, "Si_O_Si_bridges": 44, "oxygens_on_one_Si": 8, "O_O_bonds": 0}, "structure_from_the_learned_potentials": {"cell_angstrom": [10.5, 10.5, 29.0], "elements": "Si O O Si O O O O O O O O O O Si O O O O Si O Si O Si O O O Si O O Si O Si Si O O O O O Si O O Si Si Si Si Si O O O O O O Si Si O O O Si Si Si Si O O O O O O Si Si O O O O Hf O O Hf Hf O O Hf O O O O O Hf Hf O O Hf Hf O O Hf O O O O O Hf O O O Hf Hf Hf O O Hf O O O Hf O O O O O O O O Hf O Hf Hf Hf Hf O O O O O O O O Hf Hf Hf Hf O O O O O O Ge O Rb O Rb Rb Rb Rb Rb O Ge O", "tags": "100111110011010010000000101011011001100100010100000110010011110011111001221221222221111112221121211121212221121212221122112211212111221212221111111111111111111", "positions_angstrom": [[5.779, 4.508, 9.478], [6.033, 1.217, 6.18], [3.886, 8.082, 8.496], [3.46, 4.55, 11.645], [10.222, 0.631, 9.673], [0.717, 6.887, 11.738], [9.458, 0.907, 12.386], [6.378, 2.99, 9.282], [4.447, 2.524, 7.906], [1.002, 2.716, 5.143], [3.363, 3.035, 12.246], [7.733, 2.599, 11.53], [8.086, 0.843, 7.865], [1.437, 7.965, 9.59], [3.244, 1.565, 8.436], [6.092, 9.52, 7.712], [2.141, 4.9, 10.811], [9.304, 9.105, 7.914], [6.905, 5.936, 5.908], [1.547, 9.244, 5.746], [5.449, 5.414, 8.158], [9.769, 4.477, 8.375], [0.288, 3.91, 7.275], [2.596, 6.413, 5.87], [7.297, 1.066, 13.845], [10.462, 9.365, 5.467], [8.09, 9.807, 10.191], [6.982, 0.121, 6.882], [3.805, 4.656, 15.438], [4.618, 4.678, 10.546], [2.14, 1.703, 5.758], [7.2, 4.952, 10.256], [4.496, 5.593, 14.261], [4.805, 9.402, 8.683], [7.857, 9.764, 5.814], [9.046, 3.301, 9.219], [2.938, 8.53, 11.665], [8.753, 5.523, 7.685], [1.642, 5.239, 5.272], [2.851, 1.692, 11.471], [5.622, 3.816, 6.007], [9.032, 7.354, 5.851], [8.516, 5.862, 6.121], [8.243, 1.871, 12.904], [4.952, 2.414, 6.356], [0.048, 0.487, 11.27], [9.152, 8.893, 6.279], [4.192, 6.049, 5.85], [2.104, 0.169, 5.206], [2.278, 7.878, 5.164], [9.487, 4.816, 5.26], [2.922, 2.037, 9.904], [0.451, 9.442, 11.625], [5.515, 5.344, 6.523], [2.284, 7.912, 8.247], [5.107, 9.402, 10.269], [2.138, 6.531, 7.424], [2.01, 1.713, 7.394], [8.898, 10.365, 8.979], [1.44, 8.246, 11.18], [0.647, 5.45, 10.966], [7.726, 3.366, 10.145], [3.814, 0.082, 8.274], [1.738, 9.137, 7.35], [10.484, 5.427, 9.499], [1.298, 1.415, 11.736], [5.962, 4.964, 13.962], [3.786, 0.488, 11.936], [4.35, 9.424, 11.764], [0.465, 4.179, 5.685], [3.65, 2.209, 5.408], [5.263, 9.005, 12.936], [7.298, 10.016, 23.791], [2.05, 3.004, 23.808], [9.642, 8.189, 19.661], [2.05, 10.009, 23.796], [4.494, 6.501, 23.857], [4.511, 8.065, 19.694], [5.923, 3.005, 22.317], [9.738, 3.008, 23.854], [7.298, 3.012, 23.784], [0.678, 10.01, 22.324], [9.739, 6.512, 23.848], [0.412, 1.385, 18.331], [2.986, 0.401, 18.76], [10.278, 10.012, 20.279], [8.09, 1.634, 18.678], [6.752, 3.066, 18.164], [9.847, 4.858, 19.647], [2.05, 6.512, 23.807], [4.494, 2.999, 23.852], [0.68, 3.011, 22.333], [4.288, 6.43, 16.937], [5.61, 3.065, 20.153], [10.063, 4.759, 22.039], [7.186, 6.469, 18.603], [2.086, 8.257, 21.845], [2.136, 6.492, 16.365], [3.251, 7.987, 18.036], [7.203, 3.25, 16.242], [7.334, 8.259, 21.84], [1.723, 6.711, 18.504], [10.061, 8.261, 22.033], [3.08, 5.046, 18.052], [2.089, 4.762, 21.852], [8.592, 8.26, 23.422], [3.342, 1.252, 23.43], [9.621, 1.318, 19.826], [5.303, 9.922, 20.166], [7.336, 4.767, 21.835], [1.872, 4.485, 16.325], [4.493, 10.002, 23.855], [8.065, 8.329, 18.522], [9.739, 10.01, 23.847], [8.589, 1.26, 23.418], [7.333, 1.26, 21.833], [5.403, 1.575, 17.946], [8.635, 6.437, 20.069], [10.062, 1.263, 22.034], [4.806, 1.253, 22.033], [3.058, 2.858, 19.544], [3.26, 6.489, 20.072], [4.812, 4.756, 22.042], [3.342, 8.251, 23.43], [5.788, 6.512, 20.217], [7.49, 4.902, 15.2], [8.59, 4.759, 23.422], [4.563, 1.235, 19.672], [5.924, 10.005, 22.322], [0.484, 4.97, 17.946], [8.17, 4.496, 18.628], [5.567, 7.657, 18.004], [2.086, 1.264, 21.845], [4.81, 8.253, 22.039], [0.56, 6.497, 20.198], [7.3, 6.511, 23.801], [10.488, 3.056, 20.29], [0.68, 6.51, 22.33], [5.929, 6.506, 22.327], [3.345, 4.753, 23.435], [4.165, 4.668, 19.754], [0.372, 8.109, 18.138], [7.196, 6.22, 16.538], [3.646, 5.566, 12.879], [5.505, 4.914, 18.176], [2.253, 2.544, 16.78], [9.109, 5.728, 14.307], [10.04, 4.44, 13.627], [10.282, 4.46, 11.908], [1.85, 8.958, 15.578], [0.873, 4.055, 14.644], [4.851, 1.992, 14.628], [7.438, 7.452, 9.392], [6.645, 9.796, 16.664], [7.881, 8.918, 12.794], [9.553, 1.646, 16.019], [8.829, 3.15, 13.828], [2.091, 1.845, 18.363], [4.608, 7.003, 15.051]]}, "structure_after_r2SCAN": {"cell_angstrom": [10.5, 10.5, 29.0], "elements": "Si O O Si O O O O O O O O O O Si O O O O Si O Si O Si O O O Si O O Si O Si Si O O O O O Si O O Si Si Si Si Si O O O O O O Si Si O O O Si Si Si Si O O O O O O Si Si O O O O Hf O O Hf Hf O O Hf O O O O O Hf Hf O O Hf Hf O O Hf O O O O O Hf O O O Hf Hf Hf O O Hf O O O Hf O O O O O O O O Hf O Hf Hf Hf Hf O O O O O O O O Hf Hf Hf Hf O O O O O O Ge O Rb O Rb Rb Rb Rb Rb O Ge O", "tags": "100111110011010010000000101011011001100100010100000110010011110011111001221221222221111112221121211121212221121212221122112211212111221212221111111111111111111", "positions_angstrom": [[5.763, 4.485, 9.472], [6.033, 1.217, 6.18], [3.886, 8.082, 8.496], [3.427, 4.457, 11.624], [10.229, 0.598, 9.664], [0.748, 6.814, 11.728], [9.447, 0.811, 12.364], [6.38, 2.983, 9.235], [4.447, 2.524, 7.906], [1.002, 2.716, 5.143], [3.376, 2.95, 12.244], [7.731, 2.5, 11.458], [8.086, 0.843, 7.865], [1.415, 7.93, 9.571], [3.244, 1.565, 8.436], [6.092, 9.52, 7.712], [2.079, 4.748, 10.81], [9.304, 9.105, 7.914], [6.905, 5.936, 5.908], [1.547, 9.244, 5.746], [5.449, 5.414, 8.158], [9.769, 4.477, 8.375], [0.288, 3.91, 7.275], [2.596, 6.413, 5.87], [7.224, 0.897, 13.717], [10.462, 9.365, 5.467], [8.08, 9.805, 10.177], [6.982, 0.121, 6.882], [3.731, 4.41, 15.365], [4.569, 4.616, 10.505], [2.14, 1.703, 5.758], [7.172, 4.916, 10.282], [4.434, 5.39, 14.23], [4.805, 9.402, 8.683], [7.857, 9.764, 5.814], [9.037, 3.294, 9.194], [2.956, 8.455, 11.602], [8.753, 5.523, 7.685], [1.642, 5.239, 5.272], [2.847, 1.617, 11.475], [5.622, 3.816, 6.007], [9.032, 7.354, 5.851], [8.516, 5.862, 6.121], [8.186, 1.739, 12.832], [4.952, 2.414, 6.356], [0.048, 0.417, 11.258], [9.152, 8.893, 6.279], [4.192, 6.049, 5.85], [2.104, 0.169, 5.206], [2.278, 7.878, 5.164], [9.487, 4.816, 5.26], [2.909, 1.985, 9.911], [0.455, 9.371, 11.589], [5.515, 5.344, 6.523], [2.284, 7.912, 8.247], [5.122, 9.384, 10.265], [2.138, 6.531, 7.424], [2.01, 1.713, 7.394], [8.896, 10.362, 8.972], [1.45, 8.176, 11.164], [0.619, 5.376, 10.978], [7.717, 3.337, 10.12], [3.814, 0.082, 8.274], [1.738, 9.137, 7.35], [10.469, 5.419, 9.505], [1.293, 1.343, 11.748], [5.875, 4.727, 13.89], [3.772, 0.407, 11.932], [4.352, 9.356, 11.752], [0.465, 4.179, 5.685], [3.65, 2.209, 5.408], [5.251, 8.908, 12.923], [7.211, 9.614, 23.752], [1.963, 2.603, 23.769], [9.549, 7.791, 19.657], [1.963, 9.607, 23.757], [4.407, 6.1, 23.818], [4.44, 7.674, 19.716], [5.836, 2.603, 22.278], [9.651, 2.607, 23.815], [7.211, 2.61, 23.746], [0.59, 9.608, 22.286], [9.652, 6.11, 23.809], [0.364, 0.994, 18.274], [2.945, 0.072, 18.586], [10.179, 9.622, 20.237], [8.047, 1.284, 18.619], [6.69, 2.706, 18.105], [9.772, 4.464, 19.608], [1.963, 6.11, 23.768], [4.407, 2.598, 23.813], [0.593, 2.609, 22.294], [4.226, 6.117, 16.925], [5.539, 2.668, 20.092], [9.976, 4.358, 22.0], [7.113, 6.084, 18.577], [1.999, 7.855, 21.806], [2.078, 6.212, 16.38], [3.178, 7.65, 18.095], [7.118, 2.939, 16.18], [7.248, 7.857, 21.801], [1.658, 6.336, 18.512], [9.974, 7.859, 21.994], [3.034, 4.695, 18.006], [2.002, 4.36, 21.813], [8.506, 7.858, 23.383], [3.255, 0.85, 23.391], [9.561, 0.935, 19.773], [5.208, 9.545, 20.127], [7.249, 4.365, 21.797], [1.81, 4.212, 16.276], [4.406, 9.6, 23.816], [8.007, 7.932, 18.476], [9.652, 9.608, 23.809], [8.502, 0.858, 23.38], [7.246, 0.858, 21.794], [5.376, 1.182, 17.871], [8.546, 6.035, 20.044], [9.975, 0.861, 21.996], [4.719, 0.851, 21.994], [2.992, 2.483, 19.492], [3.187, 6.084, 20.072], [4.725, 4.354, 22.003], [3.255, 7.85, 23.391], [5.712, 6.099, 20.189], [7.387, 4.601, 15.14], [8.503, 4.358, 23.383], [4.509, 0.852, 19.583], [5.837, 9.604, 22.283], [0.434, 4.604, 17.914], [8.116, 4.128, 18.557], [5.494, 7.297, 18.023], [1.999, 0.863, 21.806], [4.723, 7.852, 22.0], [0.47, 6.091, 20.172], [7.212, 6.109, 23.762], [10.425, 2.666, 20.238], [0.593, 6.108, 22.291], [5.842, 6.104, 22.288], [3.258, 4.351, 23.396], [4.111, 4.294, 19.72], [0.31, 7.744, 18.164], [7.043, 5.876, 16.496], [3.589, 5.484, 12.847], [5.448, 4.532, 18.146], [2.154, 2.248, 16.707], [9.007, 5.55, 14.334], [9.958, 4.306, 13.614], [10.188, 4.426, 11.895], [1.779, 9.035, 16.239], [0.792, 3.842, 14.59], [4.805, 1.676, 14.676], [7.487, 7.424, 9.42], [6.581, 9.324, 16.565], [7.851, 8.793, 12.748], [9.478, 1.366, 15.949], [8.751, 3.0, 13.786], [2.025, 1.531, 18.287], [4.567, 6.767, 15.067]]}, "run_times": ["melt and quench of 2 cells with the learned potential PET-MAD, 64 runs (159 atoms): 2,054 to 6,371 s each on 4 vCPUs (AMD EPYC, Intel Xeon).", "r²SCAN relaxation, 125 runs (159 atoms): 105 to 773 s each on 16 vCPUs (AMD EPYC, Intel Xeon).", "HSE06 single point, 4 runs (159 atoms): 440 to 1,208 s each on 16 vCPUs (AMD EPYC, Intel Xeon)."]}